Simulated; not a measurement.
{"property": "capture of carriers at a defect's level", "host": "monoclinic HfO₂", "formula": "HfO2", "space_group": "P2_1/c", "defect": "N on a site of O next to a vacancy of O", "symbol": "N_O–v_O", "level": "(+3/+2)", "lies_on": "site 2 of O's 2 kinds (3 Hf at a mean 2.08 Å in the crystal) and site 2 of O's 2 kinds (3 Hf at a mean 2.08 Å in the crystal)", "method": "Every value is calculated by DFT, and not measured, in our plane-wave PAW DFT code. Each is under its method's name: the screened hybrid HSE06; DD-r²SCAN, which is r²SCAN with a share of 1/ε∞ = 0.22 of unscreened exact exchange; the middle-range hybrid HISS; or plain r²SCAN, whose gap is too narrow. The cell has 144 sites, on r²SCAN's lattice, with one mean-value k-point and smooth cutoffs centred on 510 eV (HSE06 and HISS) and 540 eV (DD-r²SCAN and r²SCAN). Each charge's start came from a search of many sites, shapes and spins in r²SCAN and HSE06, on an earlier build. HSE06 relaxed those starts. To find two states that a downhill path joins, one charge's structure is then given the other charge and relaxed. Each method relaxed both states at those spins, and followed each along the line through the minima, with closed shells kept unpolarised. Lower electronic states were searched for at both minima's structures, and not at the other points. The points take a looser SCF tolerance than the default, which moved a test's energy by under 0.2 meV. Where the carrier leaves its orbital on the defect, the difference of the two curves is extended as a straight line. Levels have Kumagai and Oba's correction (Phys. Rev. B 89, 195205), and count from that method's own band edges. The ions beyond the cell are added, as a second vibration that a point charge displaces, to the relaxation energies, Huang–Rhys factors, light, barriers and cross-sections. Cross-sections follow Alkauskas, Yan and Van de Walle (Phys. Rev. B 90, 075202), on each method's anharmonic curves. All take HSE06's electron–phonon coupling with the bands within 26 meV of the edge, uncorrected for the cell's charge, and a point charge's Sommerfeld factor at HSE06's harmonic mean mass. That analysis is by our own code. There is no spin–orbit coupling, dispersion term, vibrational entropy or narrowing of the gap by vibrations.", "lab_check": {"result": "This kind missed most of the marks that were set before it was compared with measurements. Only its levels passed. The figures are HSE06's, mostly for Si, Ge and GaN, and no gate oxide or silicon nitride was checked.", "levels": "Passed in HSE06 and DD-r²SCAN, and missed in the other two. 55 of 57 were found, and missed by 0.13 eV on average (10% of the gap), and by up to 0.67. DD-r²SCAN's missed by 0.13, HISS's by 0.18 and r²SCAN's by 0.28. Differences within a host missed by 0.14 eV, which is 90% of their mean size, though those over 0.2 eV had the right sign in 93% of pairs. The only three in oxides (Ga₂O₃ and ZnO) were all about 0.4 eV too shallow (34 to 71% of their depth). HSE06's gaps of GaN and AlN are 8% too narrow, and the other hybrids' 5 to 16% too wide. Oxides' gaps may be further off.", "relaxation_energies": "Missed. 20 were too large by 0.17 eV on average (53% of the measured mean), as an offset and not a factor, and the other hybrids' were larger still. In GaN about 0.07 eV of that comes from how the measured ones are defined. Changes within a host were good to 28%, and those over 0.1 eV had the right sign in 96% of pairs. Ten phonon energies were 37% too low, largely as they leave out the ions beyond the cell.", "light": "Missed. All 16 energies were too low, by 0.45 eV on average (17%; DD-r²SCAN's missed by 12% and HISS's by 11%) and by up to 1.3 in ZnO, though changes over 0.2 eV within a host all had the right sign. Ten widths in GaN were within 11% on average, but their order was unreliable.", "cross_sections": "Missed badly. 30 of 44 got a value. The 16 that release under three times their relaxation energy were off by a median factor of 10, and by up to 10⁵. The other 14 were off by a median factor of about 6,000, and by up to 10¹⁰ or more, nearly all too low, as were all 7 at attractive centres.", "barriers": "Missed. The cross-sections' own had a value for only 11, which missed by 0.02 eV on average, or as much as their size. Of the 16 classical barriers on the curves, 8 were under 0.1 eV, and the rest were 0.12 to 2.3 eV. So a high barrier or a small cross-section here doesn't show that the real capture is slow."}, "known_error": "A random sample, of 69 levels of 25 defects, was repeated in HSE06 in a cell about twice as large, at one k-point. In gaps over 2 eV the levels moved by 0.3% of the gap on average, the relaxation energies by 1.5% of their mean and the barriers by 5% of theirs. In narrower gaps those were 1.3%, 7% and 27%, the last mostly in a few cases. Cross-sections typically moved under twofold, but at worst by over 10⁵ (in Ge). By the later, fuller set of those repeats, about one in nine distances between the minima, and one in seven Huang–Rhys factors, moved by 10% or more. Searching 26 crossings in all coordinates changed their barriers by about 20% of their mean, and lowered 5 by over 0.1 eV. In a small cell, VASP's HSE06 repeated 172 sums of the two relaxation energies to 0.3% of their mean in the wider gaps, and to 0.5% in the narrower. In one more it ended in another electronic state, and was 55% higher. A barrier that rests on an extended curve is rough. Searching 61 defects again, with three times the random moves, found a lower state at 7 of their 183 stable charges (4%).", "definitions": "Q is the mass-weighted distance along the straight line from the higher charge's minimum (x = 0) to the lower's (x = 1). A charge's relaxation energy is its energy at the other's structure above its own minimum. Its phonon energy is from the cell's curvature along Q about that minimum, and its Huang–Rhys factor counts the phonons in its relaxation. A barrier on the curves is the least classical energy at which the two states meet, with the carrier at its band's edge. Tunnelling or a crossing off the line can make a real activation energy far lower, and a repulsive centre's field adds to it. Marcus's is (released − λ)²/4λ, for the mean relaxation energy λ, where the two are within twofold. A capture is inverted if it releases more than the final charge's relaxation energy. Light's energies are vertical ones, between the level and that band's edge. They're given where they lie in the gap and both charges keep the carrier on the defect, and don't show that it glows. A width is at half height, for a Gaussian. It takes one vibration along the line for all those in the cell, and so is narrower than they would give wherever soft and stiff ones both take part. A cross-section is for direct capture by many phonons alone, into one final structure, and is the coefficient over √(3kT/m), with the density-of-states mass. It leaves out capture through excited or hydrogen-like states, other vibrations, Auger capture and light, so a real one can be far larger. The carrier is taken to be in its band, though many oxides trap holes by themselves. A host's atom between the sites, with an empty site beside it, has sometimes just swung aside by about 1 Å, with its bonds whole. A small v is a vacancy.", "notes_with_values_in_HSE06_unless_they_name_another_method": ["In this host HSE06 traps a hole with no defect, about 0.11 eV from its band's edge. So a defect binds one only by as much as its level is deeper than that.", "Some of these results are doubtful; see the notes after them."], "band_gap_eV": {"HSE06": 5.72, "DD-r²SCAN": 6.58, "HISS": 6.58, "r²SCAN": 4.59}, "level_above_valence_band_eV": {"HSE06": 1.32, "DD-r²SCAN": 1.5, "HISS": 1.74, "r²SCAN": 0.35}, "distance_between_the_minima_u½Å": {"HSE06": 5.45, "DD-r²SCAN": 5.42, "HISS": 5.48, "r²SCAN": 5.33}, "longest_move_of_an_atom_Å": {"HSE06": 0.69, "DD-r²SCAN": 0.68, "HISS": 0.71, "r²SCAN": 0.66}, "part_of_each_relaxation_energy_from_ions_beyond_the_cell_eV": 0.28, "states": [{"charge": 3, "net_spin_μB": 0, "structure_in_HSE06": "One N lies 0.62 Å from a 3-fold site of O, with 1 O at 1.51 Å and 3 Hf at 2.08 to 2.37 Å. A 3-fold site of O is empty, 2.23 Å from the N. Of the host's other atoms, these have drawn apart: Hf–O from 2.14 to 2.96 Å.", "relaxation_is_a_rough_one_from_an_extended_curve_in": "r²SCAN", "relaxation_energy_eV": {"HSE06": 2.15, "DD-r²SCAN": 2.15, "HISS": 2.48, "r²SCAN": 1.49}, "phonon_energy_meV": {"HSE06": 61, "DD-r²SCAN": 60, "HISS": 66, "r²SCAN": 54}, "Huang_Rhys_factor": {"HSE06": 34.0, "DD-r²SCAN": 35.0, "HISS": 37.0, "r²SCAN": 26.0}}, {"charge": 2, "net_spin_μB": 1, "structure_in_HSE06": "One N lies on a 3-fold site of O, with 3 Hf at 2.08 to 2.25 Å and 2 O at 2.62 to 2.64 Å. A 3-fold site of O is empty, 2.36 Å from the N.", "relaxation_energy_eV": {"HSE06": 3.65, "DD-r²SCAN": 3.96, "HISS": 3.97, "r²SCAN": 3.64}, "phonon_energy_meV": {"HSE06": 36, "DD-r²SCAN": 37, "HISS": 38, "r²SCAN": 35}, "Huang_Rhys_factor": {"HSE06": 96.0, "DD-r²SCAN": 100.0, "HISS": 99.0, "r²SCAN": 99.0}}], "electron_capture": {"reaction": "N_O–v_O(+3) + e⁻ → N_O–v_O(+2)", "centre": "attractive", "energy_released_eV": {"HSE06": 4.4, "DD-r²SCAN": 5.08, "HISS": 4.84, "r²SCAN": 4.23}, "barrier_rests_on_an_extended_curve_in": "HSE06, DD-r²SCAN, HISS and r²SCAN", "barrier_on_the_curves_eV": {"HSE06": 0.01, "DD-r²SCAN": 0.06, "HISS": 0.0, "r²SCAN": 0.02}, "Marcus's_barrier_eV": {"HSE06": 0.19, "DD-r²SCAN": 0.34, "HISS": 0.2}, "emitted_light_eV": {"HSE06": 0.75, "DD-r²SCAN": 1.13, "HISS": 0.87, "r²SCAN": 0.59}, "no_cross_section": "No usable electron–phonon coupling was obtained."}, "hole_capture": {"reaction": "N_O–v_O(+2) + h⁺ → N_O–v_O(+3)", "centre": "repulsive", "energy_released_eV": {"HSE06": 1.32, "DD-r²SCAN": 1.5, "HISS": 1.74, "r²SCAN": 0.35}, "Marcus's_barrier_eV": {"HSE06": 0.22, "DD-r²SCAN": 0.2, "HISS": 0.17}, "absorbed_light_that_frees_the_carrier_eV": {"HSE06": 4.97, "DD-r²SCAN": 5.45, "HISS": 5.71, "r²SCAN": 3.99}, "no_cross_section": "No usable electron–phonon coupling was obtained."}, "agreement_between_methods": {"the_level_lies": {"in the gap's lower half": "HSE06, DD-r²SCAN, HISS and r²SCAN"}, "the_lower_barrier_on_the_curves_is": {"the electron's": "HSE06, DD-r²SCAN, HISS and r²SCAN"}, "the_electron's_capture_is": {"inverted": "HSE06, DD-r²SCAN, HISS and r²SCAN"}, "the_hole's_capture_is": {"not inverted": "HSE06, DD-r²SCAN, HISS and r²SCAN"}, "range_of_λ_among_the_hybrids_as_percent_of_its_mean": 11}, "atoms_in_HSE06": {"orbital_that_takes_the_carrier": "By Löwdin's projections at x = 0.5 and one k-point, which can make like atoms differ, it has 55% on N1 (mostly p) and 23% on O1 (mostly p), and 1% on the half of the atoms that is furthest from the defect.", "bonds_and_near_distances_that_change_most_Å_from_+3_to_+2": ["O1–N1 1.513 → 2.623", "Hf6–O1 2.962 → 2.176", "Hf4–N1 2.375 → 2.247", "O1–Hf5 2.207 → 2.098", "Hf6–O10 2.018 → 2.123", "O9–Hf5 2.160 → 2.258", "Hf3–Hf1 4.405 → 4.374", "Hf2–Hf1 3.763 → 3.733"], "shortest_distances_between_a_vacancy's_neighbours_Å": ["Hf–Hf 3.76 → 3.73 (3.31 in the perfect crystal)", "Hf–Hf 3.75 → 3.76 (3.41 in the perfect crystal)", "Hf–Hf 4.40 → 4.37 (3.91 in the perfect crystal)"], "columns": "atom | place at x = 0, in Å from the defect's middle | move to x = 1, in Å | moments at x = 0 and 1, in μB | Bader charges likewise", "nearest_atoms": ["N1 | 0.37 0.91 -0.54 | 0.18 -0.20 -0.39 | 0.00 0.73 | -1.03 -1.29", "O1 | 0.13 1.46 0.85 | 0.05 0.09 0.68 | 0.00 0.05 | -0.96 -1.35", "Hf1 | 1.73 0.16 0.84 | -0.12 0.10 0.03 | 0.00 0.02 | 2.66 2.68", "Hf2 | -1.22 -0.18 -1.48 | -0.01 -0.02 -0.04 | 0.00 0.03 | 2.72 2.69", "O2 | -2.37 -1.36 -0.27 | -0.01 -0.02 0.01 | 0.00 0.00 | -1.42 -1.43", "Hf3 | -1.67 -2.60 1.35 | 0.00 0.00 0.00 | 0.00 0.00 | 2.74 2.74", "Hf4 | 1.79 2.36 -1.77 | 0.01 -0.01 -0.04 | 0.00 0.03 | 2.77 2.76", "O3 | -0.70 -1.59 2.90 | -0.02 -0.02 0.03 | 0.00 0.00 | -1.38 -1.38", "O4 | -2.27 1.30 -0.21 | 0.12 -0.03 0.02 | 0.00 0.02 | -1.39 -1.40", "O5 | 0.10 -1.63 -2.02 | -0.05 -0.09 0.00 | 0.00 0.03 | -1.38 -1.36", "O6 | 0.18 -3.40 1.44 | 0.00 0.01 -0.01 | 0.00 0.00 | -1.37 -1.37", "O7 | 3.02 1.32 -0.17 | -0.03 0.01 0.01 | 0.00 0.01 | -1.38 -1.38", "O8 | 0.93 1.50 -3.48 | 0.10 0.14 -0.17 | 0.00 0.01 | -1.37 -1.36", "Hf5 | -1.61 2.78 1.15 | 0.09 -0.04 0.08 | 0.00 0.00 | 2.78 2.78", "O9 | -2.69 3.82 -0.41 | 0.02 -0.02 0.01 | 0.00 0.00 | -1.40 -1.41", "Hf6 | 0.98 2.40 3.53 | -0.06 -0.08 -0.10 | 0.00 0.00 | 2.76 2.78", "O10 | 1.58 3.79 4.86 | -0.01 -0.01 -0.03 | 0.00 0.00 | -1.39 -1.41"]}, "curves_in_HSE06": {"columns": "x | Q in u½Å | the cell's energy in eV above its own minimum, of N_O–v_O(+3) | of N_O–v_O(+2). Brackets mark a point that the curve leaves out, as one charge's electrons are changing their state there or before it, and a dash one that wasn't obtained.", "points": ["-0.33 | -1.82 | 2.675 | (6.169)", "-0.27 | -1.46 | 1.457 | (4.944)", "-0.19 | -1.04 | 0.625 | (4.100)", "-0.14 | -0.79 | 0.317 | (3.780)", "0.00 | 0.00 | 0.000 | (3.368)", "0.17 | 0.91 | 0.225 | 2.620", "0.33 | 1.82 | 0.655 | 1.641", "0.50 | 2.73 | 1.085 | 0.922", "0.67 | 3.64 | 1.423 | 0.427", "0.83 | 4.54 | 1.659 | 0.114", "1.00 | 5.45 | 1.867 | 0.000", "1.19 | 6.48 | 2.238 | 0.182", "1.33 | 7.27 | 2.776 | 0.644", "1.47 | 8.02 | 3.626 | 1.453", "1.60 | 8.72 | 4.860 | 2.665"]}, "host_crystal": {"primitive_cell_Å": ["5.1136 0.0000 -0.0068", "0.0000 5.1816 0.0000", "-0.8647 0.0000 5.2237"], "supercell_matrix": [[-1, 2, -1], [1, 2, 1], [2, -1, -1]], "nearest_image_Å": 12.4, "means_over_directions_in_r²SCAN": {"optical_permittivity": 4.55, "static_permittivity": 17.6, "mean_longitudinal_optical_phonon_meV": 83}, "masses_of_one_band_and_valley_in_HSE06": {"electron": {"density_of_states": 1.6, "harmonic_mean": 1.3}, "hole": {"density_of_states": 3.1, "harmonic_mean": 2.7}}}, "notes_on_the_results": {"notes_with_values_in_HSE06_unless_they_name_another_method": ["This N_O–v_O(+3) lies 0.16 eV above the lowest that was found at that charge, and so is metastable. The level between the two charges' lowest states is at 1.48 eV from the valence band's edge.", "At the other charge's structure N_O–v_O(+3) has a lower electronic state than the one whose values are given: by 0.17 eV in HSE06 (net spin 2 μB), 0.33 eV in DD-r²SCAN (net spin 2 μB) and 0.35 eV in HISS (net spin 2 μB).", "N_O–v_O(+2) is never the lowest charge (a negative U), by at least 0.19 eV: +3 and +1 are equal at 1.29 eV from the valence band's edge, though their lowest states and its own aren't all on one kind of site.", "In HSE06, DD-r²SCAN, HISS and r²SCAN the carrier changes its orbital on the defect between the minima. The curves keep to one orbital, so barriers beyond that change are less sure.", "In HSE06, DD-r²SCAN, HISS and r²SCAN an atom moves by over 0.6 Å, so one straight vibration describes the change only roughly."]}, "run_times": ["HSE06 relaxation and search for lower electronic states in our DFT code, 4 runs (143 atoms): 30 to 35 s each on one H100.", "HSE06 in our DFT code: both charges' relaxations, the points of both curves, and the searches for lower electronic states (143 atoms): 291 s on one H100.", "HSE06 relaxation of the perfect supercell, and band edges in the primitive cell, in our DFT code (144 atoms): 19 s on one H200.", "HSE06 electron–phonon couplings with the band edges in our DFT code (143 atoms): 67 s on one H100.", "DD-r²SCAN in our DFT code: both charges' relaxations, the points of both curves, and the searches for lower electronic states (143 atoms): 450 s on one H100.", "DD-r²SCAN relaxation of the perfect supercell, and band edges in the primitive cell, in our DFT code (144 atoms): 17 s on one H200.", "HISS in our DFT code: both charges' relaxations, the points of both curves, and the searches for lower electronic states (143 atoms): 413 s on one H100.", "HISS relaxation of the perfect supercell, and band edges in the primitive cell, in our DFT code (144 atoms): 49 s on one H200.", "r²SCAN in our DFT code: both charges' relaxations, the points of both curves, and the searches for lower electronic states (143 atoms): 1,520 s on 32 vCPUs (AMD EPYC 9755).", "r²SCAN relaxation of the perfect supercell, and band edges in the primitive cell, in our DFT code (144 atoms): 20 s on 32 vCPUs (AMD EPYC)."]}